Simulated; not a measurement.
{"formula": "Tl2RuW3O12", "space_group": "C2/m", "property": "a calculation that gave no result", "of": {"calculation": "a Mössbauer calculation", "settings": {"element": "Ru"}}, "method": {"name": "a Mössbauer calculation, for the crystal as relaxed in r²SCAN", "program": "dft"}, "notes": ["The remaining notes are on the crystal's structure and ground state.", "The magnetic orders were compared without spin–orbit coupling, which is strong on Ru, and can change which is lowest.", "r²SCAN can choose the wrong magnetic order, or give one to a crystal that really has none."], "caution": "The crystal's structure or ground state is in some doubt; see the notes after the results.", "structure": {"cell": {"a": 12.51, "b": 7.258, "c": 7.243, "beta": 124.84}, "sites": [["Tl", "4i", 0.3416, 0, 0.6331], ["Ru", "2a", 0, 0, 0], ["W", "2c", 0, 0, 0.5], ["W", "4e", 0.25, 0.25, 0], ["O", "4i", 0.0628, 0, 0.32], ["O", "4i", 0.3111, 0, 0.0559], ["O", "8j", 0.1281, 0.1836, 0.6898], ["O", "8j", 0.1284, 0.1877, 0.0632]], "relaxed_in": "r²SCAN", "starting_structure": "a calculated one from the Alexandria database"}, "ground_state": {"method": "r²SCAN", "program": "dft", "energy_above_hull_meV_per_atom": 54, "magnetic_order": "antiferromagnetic"}, "notes_on_the_results": {"notes": ["The electrons settled in another state when they were calculated again.", "The remaining notes are on the crystal's structure and ground state.", "The crystal's relaxation began in space group R-3m with 18 atoms in the primitive cell, and didn't keep that symmetry.", "The ground state's band edges weren't searched for again with spin–orbit coupling, so its gap with that may be too wide.", "Without a U, the gap in r²SCAN of a compound with moments on an open d shell can be several times too narrow."]}, "run_times": {"this_calculation": ["r²SCAN single point with electric field gradients, 3 runs (36 atoms, 75 k-points, spin-polarised): 26 s to 3.9 min each on 16 vCPUs, summing to 5.1 min."]}}